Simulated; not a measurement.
{"formula": "Ca5Au6", "space_group": "Immm", "property": "optical response and colour of a metal", "method": {"name": "r²SCAN", "program": "dft", "known_error": "In our tests on 21 metals, its reflectance near 633 nm missed the measured one by 4 percentage points in the median, but by 19 to 28 in copper, TiN and AuAl₂, and in an earlier test by 38 in VN."}, "notes": ["The spectrum is that of independent particles, without local fields or spin–orbit coupling. The free electrons' damping isn't calculated, but taken as 0.1 eV. The transitions between bands are smeared by 0.1 eV, and their lifetimes, which would smooth peaks and dips, are left out.", "A reflectance is a flat surface's at normal incidence, and the colour is that of its mirror reflection in daylight. They and ε are means over polarisations. The film is free-standing and has that mean ε, and the sunlight is AM1.5G. The sphere is far smaller than the wavelength, and a value for a range is a mean over photon energy. The dip is the lowest clear local minimum from 390 to 750 nm, and its place is only rough.", "r²SCAN puts the filled d bands of Au too high, so any transitions from them begin too low, in a true metal by some tenths of an eV.", "The lowest plasmon is taken as the first energy at which ε₁ rises through zero with an ε₂ under 2, or under 5 if that zero is sharp. The strongest peak of energy loss can lie far higher. Over 8 eV ε₁ often grazes zero, so the plasmon can be many eV wide, and another zero could have counted. Its energy hasn't been tested against measurement."], "structure": {"cell": {"a": 5.074, "b": 7.349, "c": 15.106}, "sites": [["Ca", "2a", 0, 0, 0], ["Ca", "4i", 0, 0, 0.3615], ["Ca", "4j", 0.5, 0, 0.1761], ["Au", "4h", 0, 0.295, 0.5], ["Au", "8l", 0, 0.2187, 0.1818]], "relaxed_in": "r²SCAN", "starting_structure": "a calculated one from the Alexandria database"}, "values": {"unscreened_plasma_energy_of_free_electrons_eV": 4.3, "least_unscreened_plasma_energy_over_polarisations_eV": 3.96, "polarisation_of_plasmon_and_onset": "along b", "lowest_plasmon_eV": 10.62, "interband_onset_eV": null, "reflectance_percent": {"450 nm": 48, "550 nm": 44, "633 nm": 44, "650 nm": 43}, "permittivity_at_633_nm": {"ε1": -1.3, "ε2": 9.0}, "dip_in_reflectance": {"wavelength_nm": 510, "reflectance_percent": 35}, "interband_ε2": {"0.5 eV": 53, "0.75 eV": 26, "1 eV": 13, "1.25 eV": 8.3, "1.5 eV": 6.9, "2 eV": 9.0, "3 eV": 8.0, "5 eV": 3.9}, "plasmonic_quality_−ε1/ε2_at_633_nm": 0.15, "colour_CIELAB": {"L*": 71, "a*": 7, "b*": -3, "C*": 8}, "sunlight_absorbed_by_an_opaque_piece_percent": 40, "daylight_through_a_10_nm_film_percent": 47, "width_of_hyperbolic_range_eV": 0.0, "absorption_of_a_small_sphere_in_water_um2_per_um3": {"400 to 700 nm": 28, "700 to 1350 nm": 11}, "mean_interband_ε2_from_800_to_2500_nm": 18}, "ground_state": {"method": "r²SCAN", "program": "dft", "energy_above_hull_meV_per_atom": 114, "magnetic_order": "none"}, "notes_on_the_results": {"notes": ["The free electrons' plasma energy is 4.30 eV (4.3 along a, 4.6 along b and 4.0 along c). The plasmon is given for light polarised along b, where the crystal conducts best. That polarisation's ε₁ first rises through zero at 2.12 eV, but with an ε₂ of 7.1 that is too damped to count as a plasmon. The lowest zero that is sharp, or has little loss, is the plasmon at 10.62 eV.", "Up to 8 eV, the mean ε₂ of the transitions between bands has local peaks of 9.1 at 2.0 eV, 11 at 2.7 eV and 5.2 at 4.2 eV. For light polarised along b, the ε₂ of the transitions between bands is already over 1 at 0.3 eV, the lowest energy that is looked at, so no onset is given. A clear window, in which it stays under 1 just above the plasmon, is looked for only where the plasmon lies under 5 eV.", "At 633 nm, depending on the polarisation, it reflects 44% along a, 40% along b and 47% along c, a contrast of 7 points.", "Between 0.5 and 5 eV, a small sphere of it in water absorbs with its most prominent peak at 3.60 eV, where its cross-section for each volume is 72 μm² per μm³ and ε is −1.5 + 3.8i for the polarisation that absorbs most. The sphere's plasmon needs ε₁ near −3.5 and a small ε₂.", "From 4.68 eV to 6.36 eV, ε₁ is negative for one polarisation and positive for another, and that is the widest of several such stretches. But to count as hyperbolic it has to be larger in size than ε₂ in both, and no such range is 0.05 eV wide. Within that stretch it comes nearest at 5.12 eV, where ε is 0.09 + 3.8i along a, −0.53 + 4.2i along b and 0.52 + 3.7i along c."]}, "run_times": {"this_property": ["r²SCAN single point with independent-particle optics (11 atoms, 192 k-points, 96-point k-mesh for the optics, 187 bands, k·p interpolation between the k-points): 2.5 min on 4 vCPUs (Intel Xeon)."]}}